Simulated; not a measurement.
{"material": "amorphous Nb₀.₉Hf₀.₁O₂.₄₅ on monolayer MoS₂", "family": "amorphous insulators on monolayer channels", "design": {"channel": "MoS2", "host": "Nb", "guest": "Hf", "share": 0.1, "nitrogen": 0}, "what": "one periodic stack of amorphous Nb₀.₉Hf₀.₁O₂.₄₅ and monolayer MoS₂, with two interfaces", "formula": "Hf3Mo12Nb28H8O80S24", "method": "A stack is periodic, with one perfect trigonal prismatic sheet of 12 formula units between the two faces of a film of the insulator. The film was melted and quenched alone by the learned potential PET-MAD, with every mass set to 25 u, and four hydrogens on each face, which extra anions balance (two H₂O in an oxide). Restraints kept it within 21 Å, the anions apart, and each hydrogen on an anion near its face. That potential, with D3's dispersion, laid the sheet on the film and set the stack's height. Then r²SCAN+rVV10 relaxed its atoms for up to about eight steps at Γ, and r²SCAN at one other k-point lined up the sheet and the film's middle by the potentials at their atoms. The insulator's edges are medians over 6 cells of the glass alone, which PET-MAD quenched and r²SCAN relaxed. They are from PBE0 with 1/ε∞ of exact exchange, in one snapshot of PET-MAD's zero-point and 300 K vibrations. The sheet is cut from the 2H crystal, as r²SCAN+rVV10 relaxes that. Its edges are the free sheet's in HSE06, each moved as spin–orbit coupling moves r²SCAN's. The code is our DFT code, but for the crystal, the spin–orbit shifts and the glass's ε∞, which are VASP's.", "check_against_measurements": {"summary": "This method failed its check, against 20 barriers for holes by photoemission on MoS₂ and WS₂ of one or more layers. A change of insulator was 1.31 eV off (root mean square), where 0.5 was allowed and predicting no change gives 1.28. The values were 1.0 eV off, and the worst, one each of TiO₂ and ZnO, 2.5 eV. Three changes of channel on silica were 0.95 eV off, against 0.57. Six conduction edges by internal photoemission were from 0.4 eV too low to 1.4 eV too high. These figures are from before hydrogen was tethered to the anions in the melt. The channel's gap, which the barrier for electrons subtracts, is unchecked, as are the density, the permittivity and the bonds.", "properties": {}}, "caveats": ["The barriers rest on the dipoles of the film's faces, which the potential and the assumed amount of hydrogen set, and the standard errors leave that out. The potential feels no long-range field, and nothing keeps a film unpolarised. So a stack's barriers are for the film's middle, between faces whose own can differ by 2 eV. An insulator that is grown on a sheet may meet it quite differently, and its screening of the sheet's gap isn't included.", "A stack has a gap if r²SCAN gives it over 0.3 eV at its one k-point. The others are averaged in, and the mean is unsound if they are the majority.", "By our own rule, a cell is partly crystallised if its cations' strongest Bragg peak is over half a perfect crystal's. Glassy ones have 0.15 to 0.4 of it, and some lie between.", "The hybrid's gaps of these glasses can miss those of real films by about 2 eV either way. Silica's is 9.9 eV against a measured 8.9 (Afanas'ev and Stesmans, 2000).", "The quick quench leaves defects in some films, such as molecules of water, or silicon with under four anions."], "this_stack": {"electron_barrier_ev": 0.356, "hole_barrier_ev": 2.911, "r2scan_gap_at_one_k_point_ev": 1.733}, "mean_of_all_stacks": {"electron_barrier_ev": 0.423, "hole_barrier_ev": 2.842, "percent_with_a_gap": 100.0}, "partly_crystallised": false, "strongest_bragg_peak_of_the_cations": 0.332, "closest_pair_across_without_hydrogen": {"atoms": "S–O", "angstrom": 3.05}, "hydrogens_on_no_anion": 0, "oxygens_with_two_or_more_hydrogens": 1, "quench_ps": 13.8, "structure_from_learned_potential": {"lattice_angstrom": [[11.0, 0.0, 0.0], [-5.5, 9.526, 0.0], [0.0, 0.0, 24.909]], "sites_fractional": [["Mo", 0.1689, 0.6782, 0.0677], ["S", 0.8361, 0.3457, 0.0055], ["S", 0.8349, 0.3451, 0.1302], ["Mo", 0.336, 0.0114, 0.0675], ["S", 0.0027, 0.6796, 0.0054], ["S", 0.0025, 0.6785, 0.1305], ["Mo", 0.1682, 0.1776, 0.0677], ["S", 0.8359, 0.8455, 0.0058], ["S", 0.835, 0.8441, 0.1307], ["Mo", 0.3359, 0.512, 0.0674], ["S", 0.9997, 0.1766, 0.0068], ["S", 0.0023, 0.1783, 0.1307], ["Mo", 0.5025, 0.845, 0.0679], ["S", 0.1684, 0.5109, 0.0053], ["S", 0.1697, 0.5121, 0.1301], ["Mo", 0.5035, 0.3455, 0.0668], ["S", 0.168, 0.0108, 0.0055], ["S", 0.1692, 0.0119, 0.1301], ["Mo", 0.6693, 0.6788, 0.0677], ["S", 0.3351, 0.3446, 0.005], ["S", 0.3363, 0.3451, 0.1291], ["Mo", 0.834, 0.0105, 0.0686], ["S", 0.5029, 0.6791, 0.0053], ["S", 0.5024, 0.6785, 0.1302], ["Mo", 0.6694, 0.178, 0.0673], ["S", 0.3359, 0.8446, 0.0053], ["S", 0.3357, 0.845, 0.1302], ["Mo", 0.8361, 0.5125, 0.0677], ["S", 0.5029, 0.1779, 0.0047], ["S", 0.504, 0.1802, 0.1289], ["Mo", 0.0017, 0.8445, 0.0681], ["S", 0.6703, 0.5134, 0.0049], ["S", 0.669, 0.512, 0.1298], ["Mo", 0.0019, 0.3448, 0.0682], ["S", 0.6692, 0.0111, 0.0054], ["S", 0.6678, 0.0121, 0.1304], ["O", 0.126, 0.8668, 0.7276], ["O", 0.0466, 0.7843, 0.5551], ["Nb", 0.4207, 0.0974, 0.6194], ["O", 0.6183, 0.9441, 0.5292], ["Nb", 0.8632, 0.1632, 0.6418], ["O", 0.5427, 0.2972, 0.6444], ["O", 0.2413, 0.6599, 0.5633], ["O", 0.2094, 0.5025, 0.6471], ["Nb", 0.3313, 0.1988, 0.4018], ["O", 0.1358, 0.5814, 0.2518], ["Nb", 0.8172, 0.9378, 0.7643], ["O", 0.8612, 0.0719, 0.5792], ["O", 0.334, 0.3057, 0.6899], ["O", 0.8625, 0.8012, 0.7593], ["O", 0.8265, 0.0449, 0.7032], ["Nb", 0.0103, 0.0405, 0.4476], ["O", 0.7382, 0.6007, 0.3779], ["O", 0.4747, 0.8484, 0.265], ["O", 0.5617, 0.7953, 0.6163], ["O", 0.9268, 0.8769, 0.3954], ["Nb", 0.0857, 0.5619, 0.6084], ["O", 0.5043, 0.9689, 0.3715], ["O", 0.8059, 0.9441, 0.462], ["Nb", 0.637, 0.6796, 0.5997], ["Nb", 0.1257, 0.9063, 0.3493], ["O", 0.4759, 0.4973, 0.6258], ["Nb", 0.6257, 0.2504, 0.4826], ["O", 0.4951, 0.6319, 0.4321], ["O", 0.4766, 0.6096, 0.2833], ["O", 0.2181, 0.3655, 0.2464], ["Nb", 0.3289, 0.2517, 0.7656], ["O", 0.0575, 0.03, 0.517], ["O", 0.0718, 0.2193, 0.6423], ["Nb", 0.2531, 0.3669, 0.6295], ["O", 0.3445, 0.0979, 0.7885], ["O", 0.1466, 0.2098, 0.4051], ["O", 0.9191, 0.476, 0.3313], ["O", 0.6909, 0.1607, 0.6355], ["O", 0.1719, 0.0095, 0.4221], ["O", 0.9339, 0.3654, 0.6347], ["O", 0.0557, 0.9512, 0.2969], ["O", 0.9119, 0.2476, 0.8889], ["Nb", 0.5697, 0.4597, 0.6875], ["Nb", 0.0419, 0.9297, 0.5866], ["Nb", 0.7914, 0.0924, 0.5087], ["Nb", 0.0814, 0.2394, 0.8243], ["O", 0.4017, 0.3494, 0.4615], ["O", 0.9594, 0.4283, 0.4306], ["O", 0.0695, 0.6734, 0.6558], ["O", 0.2343, 0.8323, 0.3066], ["Nb", 0.4554, 0.781, 0.4071], ["O", 0.3324, 0.0804, 0.3437], ["O", 0.3091, 0.6109, 0.809], ["O", 0.4922, 0.3662, 0.2398], ["Nb", 0.2919, 0.9181, 0.754], ["O", 0.0584, 0.3827, 0.8002], ["O", 0.3992, 0.7948, 0.4766], ["Nb", 0.7292, 0.75, 0.4127], ["Nb", 0.3901, 0.4264, 0.2825], ["Nb", 0.0538, 0.3421, 0.4065], ["O", 0.2973, 0.341, 0.8215], ["O", 0.2425, 0.0689, 0.6024], ["O", 0.1393, 0.4371, 0.3445], ["O", 0.0284, 0.5583, 0.8864], ["O", 0.534, 0.3806, 0.7565], ["O", 0.2671, 0.3745, 0.5548], ["Nb", 0.3706, 0.4846, 0.4879], ["Nb", 0.4317, 0.9753, 0.2944], ["Nb", 0.4434, 0.7994, 0.555], ["O", 0.3003, 0.6871, 0.3671], ["O", 0.5484, 0.2227, 0.5524], ["O", 0.7306, 0.442, 0.4747], ["Hf", 0.7401, 0.3625, 0.6065], ["O", 0.8221, 0.7927, 0.5672], ["O", 0.3885, 0.0613, 0.2354], ["O", 0.9493, 0.6566, 0.4587], ["O", 0.0302, 0.7056, 0.3644], ["O", 0.1245, 0.2152, 0.8975], ["O", 0.6956, 0.3174, 0.3872], ["O", 0.1194, 0.1554, 0.763], ["O", 0.8764, 0.189, 0.3666], ["Hf", 0.1044, 0.5905, 0.8145], ["O", 0.4547, 0.16, 0.4439], ["O", 0.6964, 0.5224, 0.5722], ["O", 0.9224, 0.5182, 0.5639], ["O", 0.4077, 0.9363, 0.5865], ["O", 0.9772, 0.874, 0.6537], ["O", 0.3736, 0.8024, 0.7235], ["Nb", 0.4434, 0.7006, 0.759], ["O", 0.2364, 0.8047, 0.8146], ["O", 0.6809, 0.1199, 0.4484], ["O", 0.7813, 0.2517, 0.5335], ["O", 0.6403, 0.8335, 0.3747], ["Nb", 0.8614, 0.5275, 0.3976], ["O", 0.6224, 0.139, 0.2962], ["O", 0.7053, 0.6683, 0.6694], ["Nb", 0.1191, 0.6022, 0.3198], ["O", 0.4737, 0.5735, 0.7248], ["O", 0.2127, 0.4625, 0.4555], ["O", 0.7241, 0.6751, 0.4806], ["O", 0.3901, 0.35, 0.3518], ["O", 0.8971, 0.0558, 0.822], ["O", 0.9737, 0.6006, 0.7638], ["O", 0.9729, 0.1965, 0.4706], ["O", 0.4018, 0.0415, 0.6884], ["O", 0.4885, 0.6379, 0.5387], ["Nb", 0.695, 0.1564, 0.3664], ["O", 0.7686, 0.4879, 0.6769], ["Nb", 0.8514, 0.6396, 0.5232], ["O", 0.6278, 0.8428, 0.7846], ["Hf", 0.9248, 0.6936, 0.7065], ["H", 0.4726, 0.2695, 0.2378], ["H", 0.2914, 0.0249, 0.2254], ["H", 0.4806, 0.7614, 0.2703], ["H", 0.1737, 0.423, 0.244], ["H", 0.9699, 0.4649, 0.9003], ["H", 0.2205, 0.246, 0.9067], ["H", 0.9332, 0.212, 0.9211], ["H", 0.8185, 0.1764, 0.8787]]}, "structure_after_r2scan": {"lattice_angstrom": [[11.0, 0.0, 0.0], [-5.5, 9.526, 0.0], [0.0, 0.0, 24.909]], "sites_fractional": [["Mo", 0.1877, 0.7094, 0.0699], ["S", 0.8551, 0.377, 0.0077], ["S", 0.8542, 0.3769, 0.1331], ["Mo", 0.3547, 0.0428, 0.0698], ["S", 0.0212, 0.7101, 0.0073], ["S", 0.0214, 0.7096, 0.1329], ["Mo", 0.1877, 0.2096, 0.0699], ["S", 0.8546, 0.8769, 0.0076], ["S", 0.8538, 0.875, 0.1331], ["Mo", 0.3544, 0.5427, 0.0694], ["S", 0.019, 0.2091, 0.0089], ["S", 0.0214, 0.2096, 0.1334], ["Mo", 0.5207, 0.876, 0.0699], ["S", 0.1871, 0.5423, 0.0072], ["S", 0.1894, 0.5434, 0.1326], ["Mo", 0.5218, 0.3766, 0.0693], ["S", 0.1875, 0.0426, 0.0073], ["S", 0.1878, 0.0431, 0.1324], ["Mo", 0.6877, 0.7095, 0.0699], ["S", 0.3541, 0.3756, 0.0067], ["S", 0.3555, 0.3766, 0.1317], ["Mo", 0.8535, 0.0422, 0.0709], ["S", 0.5213, 0.7099, 0.0071], ["S", 0.5206, 0.709, 0.1325], ["Mo", 0.6882, 0.2098, 0.07], ["S", 0.3542, 0.8759, 0.0071], ["S", 0.3541, 0.8759, 0.1324], ["Mo", 0.8548, 0.5436, 0.07], ["S", 0.5217, 0.2092, 0.007], ["S", 0.5217, 0.2106, 0.1321], ["Mo", 0.0208, 0.8759, 0.0702], ["S", 0.6888, 0.5438, 0.0069], ["S", 0.6875, 0.5428, 0.1324], ["Mo", 0.0212, 0.3768, 0.0707], ["S", 0.6882, 0.0428, 0.0075], ["S", 0.6864, 0.0425, 0.1332], ["O", 0.1215, 0.8562, 0.7274], ["O", 0.0443, 0.7754, 0.5546], ["Nb", 0.4146, 0.0885, 0.6181], ["O", 0.6116, 0.9326, 0.5278], ["Nb", 0.8579, 0.1522, 0.6411], ["O", 0.5391, 0.2877, 0.6431], ["O", 0.2362, 0.6471, 0.5626], ["O", 0.2043, 0.4904, 0.6475], ["Nb", 0.3256, 0.1913, 0.4012], ["O", 0.1232, 0.5817, 0.2511], ["Nb", 0.814, 0.9259, 0.7636], ["O", 0.8533, 0.0614, 0.578], ["O", 0.3278, 0.2927, 0.6877], ["O", 0.8564, 0.7875, 0.7578], ["O", 0.8234, 0.0348, 0.7027], ["Nb", 0.0053, 0.0308, 0.447], ["O", 0.7286, 0.5922, 0.3779], ["O", 0.4579, 0.8454, 0.2616], ["O", 0.5535, 0.7812, 0.6149], ["O", 0.9221, 0.8671, 0.396], ["Nb", 0.0807, 0.5504, 0.6075], ["O", 0.4918, 0.9572, 0.3703], ["O", 0.7999, 0.9332, 0.462], ["Nb", 0.6305, 0.6654, 0.5966], ["Nb", 0.1113, 0.8951, 0.3517], ["O", 0.4688, 0.4834, 0.6225], ["Nb", 0.62, 0.2412, 0.4812], ["O", 0.4891, 0.6223, 0.4305], ["O", 0.4641, 0.6066, 0.2865], ["O", 0.2185, 0.3393, 0.2506], ["Nb", 0.3225, 0.2376, 0.7637], ["O", 0.0494, 0.0205, 0.5168], ["O", 0.0653, 0.2067, 0.6397], ["Nb", 0.2468, 0.3558, 0.628], ["O", 0.3411, 0.0864, 0.7879], ["O", 0.1393, 0.1992, 0.4033], ["O", 0.9037, 0.4628, 0.3305], ["O", 0.6866, 0.1517, 0.6345], ["O", 0.1668, 0.001, 0.4238], ["O", 0.9298, 0.3555, 0.633], ["O", 0.0501, 0.9475, 0.2988], ["O", 0.9186, 0.2381, 0.8887], ["Nb", 0.5622, 0.4489, 0.6857], ["Nb", 0.0355, 0.9186, 0.5862], ["Nb", 0.784, 0.082, 0.5072], ["Nb", 0.079, 0.2271, 0.8248], ["O", 0.3933, 0.3394, 0.4625], ["O", 0.9527, 0.4212, 0.4293], ["O", 0.0675, 0.663, 0.655], ["O", 0.2245, 0.8232, 0.3107], ["Nb", 0.4454, 0.7714, 0.4055], ["O", 0.3228, 0.0709, 0.3439], ["O", 0.3086, 0.5998, 0.8071], ["O", 0.5165, 0.3862, 0.2431], ["Nb", 0.2879, 0.9065, 0.7533], ["O", 0.0589, 0.3703, 0.7988], ["O", 0.3907, 0.7812, 0.4758], ["Nb", 0.7187, 0.7399, 0.4146], ["Nb", 0.3958, 0.4256, 0.2842], ["Nb", 0.044, 0.3325, 0.4045], ["O", 0.2959, 0.3296, 0.8194], ["O", 0.2365, 0.0599, 0.6011], ["O", 0.124, 0.4239, 0.3418], ["O", 0.0275, 0.5464, 0.8846], ["O", 0.5295, 0.3707, 0.7541], ["O", 0.2574, 0.3693, 0.5531], ["Nb", 0.362, 0.4761, 0.4862], ["Nb", 0.4153, 0.9721, 0.2925], ["Nb", 0.4378, 0.7893, 0.5545], ["O", 0.2898, 0.673, 0.3662], ["O", 0.5424, 0.213, 0.5511], ["O", 0.7279, 0.4342, 0.474], ["Hf", 0.7358, 0.3537, 0.6055], ["O", 0.8191, 0.7831, 0.5657], ["O", 0.3629, 0.0518, 0.2356], ["O", 0.9429, 0.6514, 0.4574], ["O", 0.0147, 0.6915, 0.3626], ["O", 0.1327, 0.2125, 0.8971], ["O", 0.6841, 0.3043, 0.3883], ["O", 0.1154, 0.1438, 0.7619], ["O", 0.8644, 0.1777, 0.366], ["Hf", 0.1034, 0.5779, 0.8134], ["O", 0.4477, 0.1508, 0.4434], ["O", 0.691, 0.5122, 0.5709], ["O", 0.9173, 0.509, 0.5626], ["O", 0.4021, 0.9268, 0.5856], ["O", 0.9717, 0.8593, 0.653], ["O", 0.3679, 0.7903, 0.7213], ["Nb", 0.4393, 0.6894, 0.7563], ["O", 0.2337, 0.7927, 0.8133], ["O", 0.6716, 0.1081, 0.4478], ["O", 0.7748, 0.242, 0.532], ["O", 0.6347, 0.8295, 0.3766], ["Nb", 0.849, 0.5153, 0.3956], ["O", 0.608, 0.1327, 0.2962], ["O", 0.6975, 0.6561, 0.6666], ["Nb", 0.1093, 0.5956, 0.319], ["O", 0.4656, 0.5601, 0.7211], ["O", 0.205, 0.4535, 0.4523], ["O", 0.7126, 0.6623, 0.4816], ["O", 0.3921, 0.3456, 0.3532], ["O", 0.8961, 0.0425, 0.8214], ["O", 0.9732, 0.5883, 0.7623], ["O", 0.9647, 0.1861, 0.4686], ["O", 0.3961, 0.0327, 0.687], ["O", 0.483, 0.6287, 0.5365], ["Nb", 0.6824, 0.1428, 0.3653], ["O", 0.7656, 0.4789, 0.6753], ["Nb", 0.8498, 0.6305, 0.5222], ["O", 0.6235, 0.8305, 0.7819], ["Hf", 0.9218, 0.6808, 0.7061], ["H", 0.4995, 0.2919, 0.2368], ["H", 0.2716, 0.042, 0.2288], ["H", 0.4633, 0.7592, 0.2678], ["H", 0.1632, 0.3852, 0.2465], ["H", 0.9659, 0.4597, 0.9027], ["H", 0.2287, 0.2385, 0.9045], ["H", 0.9518, 0.2204, 0.9226], ["H", 0.823, 0.1622, 0.8847]]}, "definitions": "The barrier for holes is the channel's valence edge less the insulator's, and that for electrons is the insulator's conduction edge less the channel's. By our own rule, the glass's valence edge passes over one filled level for every 20 anions, which in oxides usually puts it 0.2 to 0.7 eV under the highest, and with nitrogen can put it further. Its conduction edge passes over up to as many empty levels that are spread over fewer than ten atoms.", "run_times": ["r²SCAN and HSE06 on the channel in our DFT code, 2 runs (3 to 12 atoms): 8 to 30 s each on 16 vCPUs (AMD EPYC, Intel Xeon).", "melt, quench and vibrations of the glass with PET-MAD, 6 runs (100 atoms): 1,700 to 2,120 s each on 4 vCPUs (AMD EPYC).", "r²SCAN relaxation of the glass in our DFT code, 6 runs (100 atoms): 446 to 1,122 s each on 16 vCPUs (AMD EPYC, Intel Xeon).", "levels of the glass in our DFT code, once with HSE06 and twice with dielectric-dependent PBE0, 6 runs (100 atoms): 338 to 763 s each on 16 vCPUs (AMD EPYC, Intel Xeon).", "melt and quench of the film with PET-MAD, 16 runs (119 atoms): 1,902 to 2,332 s each on 4 vCPUs (AMD EPYC).", "relaxation of the sheet on the film with PET-MAD and D3, 16 runs (155 atoms): 272 to 881 s each on 4 vCPUs (AMD EPYC, Intel Xeon).", "r²SCAN+rVV10 relaxation of the stack in our DFT code, 16 runs (155 atoms): 71 to 237 s each on 16 vCPUs (AMD EPYC, Intel Xeon)."]}